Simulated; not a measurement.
{"formula": "CsRbIrF6", "space_group": "P312", "property": "refractive index and optical absorption", "method": {"name": "r²SCAN by independent particles, moved to HSE06's gap, without excitons, local fields, phonons or spin–orbit coupling", "program": "dft", "known_error": "We have no test on magnets, and in our tests on 54 other crystals with direct gaps over 1.2 eV, it missed the refractive index measured below the gap by 3% on average."}, "notes": ["Spin–orbit coupling, which is left out, may change the gap and this spectrum.", "The onsets share the error of HSE06's gap. In our one test on a magnet of a 4d or 5d metal HSE06's gap was about 2 eV wider than the measured one, and in 44 magnetic insulators of 3d metals it missed by 0.7 eV on average.", "Coordinates of k are in the reciprocal axes of the conventional cell.", "The remaining notes are on the crystal's structure and ground state.", "With spin–orbit coupling a gap in r²SCAN is usually too narrow, so it needn't be nearer the real one than the gap without.", "The magnetic orders were compared without spin–orbit coupling, which is strong on Ir, and can change which is lowest.", "r²SCAN can choose the wrong magnetic order, or give one to a crystal that really has none."], "caution": "Some of these results are doubtful; see the notes after them.", "values": {"refractive_index_at_long_wavelengths": 1.46, "electronic_permittivity": 2.14, "refractive_index_at_589_nm": 1.48, "refractive_index_at_589_nm_by_polarisation": {"across c": 1.49, "along c": 1.47}, "birefringence_at_long_wavelengths": 0.014, "birefringence_at_589_nm": 0.019, "abbe_number": null, "onset_of_direct_absorption_at_1_per_μm_eV": 5.27, "onset_above_band_gap_eV": 3.09, "onset_of_direct_absorption_at_10_per_μm_eV": 5.87, "direct_absorption_at_589_nm_per_μm": 0, "efficiency_of_an_ideal_solar_cell_0.5_μm_thick_by_direct_absorption_percent": 1.0}, "structure": {"cell": {"a": 6.514, "c": 5.667}, "sites": [["Cs", "1a", 0, 0, 0], ["Rb", "1d", "1/3", "2/3", 0.5], ["Ir", "1f", "2/3", "1/3", 0.5], ["F", "6l", 0.4206, 0.089, 0.6974]], "relaxed_in": "r²SCAN", "starting_structure": "a calculated one from the Alexandria database"}, "ground_state": {"method": "r²SCAN", "program": "dft", "energy_above_hull_meV_per_atom": 70, "magnetic_order": "ferromagnetic", "kind_of_order_is_decided_in_this_method": false}, "notes_on_the_results": {"notes": ["Every transition is moved up by 1.61 eV, which makes the least direct gap 2.18 eV, as in HSE06. That is also its band gap.", "The transition across r²SCAN's least direct gap, at a point near k = (0, 0, 0.05), is forbidden or nearly so: its Kane energy 2|p|²/m is under 0.01 eV. No transition at that point up to 3.0 eV higher has a mean Kane energy of 1 eV.", "Direct absorption that is under 1 per μm, but can still matter in a thick piece, begins at the least direct gap of 2.18 eV.", "Some polarisation reaches 1 per μm at 5.24 eV, and at 5.59 eV all of them do, a spread of 0.34 eV. By axis, it is first reached at 5.50 eV across c and 5.24 eV along c. In between, the strongest absorption falls back to 0.03 per μm, at 5.42 eV.", "Up to 9 eV, the mean ε₂, smoothed by 0.1 eV, has peaks of 2.3 at 6.0 eV and 0.15 at 7.1 eV.", "The mean index rises by 0.0052 from 656 to 486 nm, for an Abbe number of 93.0, which doesn't count, since the crystal absorbs at or near those wavelengths.", "Sunlight (AM1.5G) offers 11.0 mA/cm² above the band gap of 2.18 eV, of which a film 500 nm thick on a mirror, with no reflection at its front, absorbs 0.6. With only the radiative loss of a perfect absorber with that gap, a film's efficiency would be 1.0%. That is as uncertain as the absorption near the edge.", "The shift exceeds the gap that it corrects, so the strength of the absorption near the edge is uncertain. Where that absorption is strong, the index is uncertain too, even at long wavelengths. In a magnet one shift for all transitions is crude, and those within an ion's own shell, which colour many such crystals, are missing. If p, d or f levels of Ir form a band edge, spin–orbit coupling mixes them, which can brighten a weak or forbidden transition, though not one that parity forbids, and can shrink the spread between polarisations.", "The remaining notes are on the crystal's structure and ground state.", "The magnetic order is undecided, since the lowest states are too close to rank with confidence.", "The gap depends on the order: in r²SCAN and on the same k-points, another state, with opposed spins and no net moment, has a gap that is 0.07 eV wider.", "Without a U, the gap in r²SCAN of a compound with moments on an open d shell can be several times too narrow.", "Spin–orbit coupling takes the ground state's largest spin moment from 0.52 to 0.31 μB."]}, "run_times": {"this_property": ["HSE06 single point with band energies (9 atoms, 4×4×4 k-mesh, bands at 2 k-points, spin-polarised): 35 s on 16 vCPUs (Intel Xeon).", "r²SCAN single point with independent-particle optics (9 atoms, 288 k-points, 84 bands, k·p interpolation between the k-points, spin-polarised): 2.1 min on 4 vCPUs (Intel Xeon).", "r²SCAN single point with independent-particle optics (9 atoms, 288 k-points, 1 k-point for the optics, 19 empty bands, spin-polarised): 98 s on 4 vCPUs (Intel Xeon).", "Together these used 24 vCPU-minutes."]}}